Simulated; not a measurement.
{"series": "Core levels after adsorption of BF3 on NHx-ended nitrides", "what_changes": "the nitride", "about": "These values are gathered from the members' own records, and the series may have further members that aren't given here. A pair of members is compared in the methods that have both. The methods disagree on it if two put it in opposite orders, each by more than any stated margin, and it's otherwise too close to tell if one is within that margin. Signs are counted likewise. A percentage is null where the mean size is within the margin. Agreement between methods doesn't show that they're right.", "quantities": [{"quantity": "B 1s binding energy from the clean face's vacuum level, in eV", "methods_and_checks": ["Plane-wave PAW DFT in VASP 6.6.1, as the difference of total energies with and without a core hole, corrected on a surface for the hole's periodic images. Each functional takes the same structure, which r²SCAN+rVV10 in our DFT code relaxed, mostly from a learned potential's proposal. Each element's binding energies are tied to one measured line, so the functionals' agreement on their size shows little, and it's their changes between members that test them. The runs have a frozen core, and on our test molecules r²SCAN's 2p shifts of Al, Si, P and S were on average 6 to 7% larger than all-electron PySCF's, by up to 0.6 eV, and some metals' were off by as large a share or more. A small shift whose initial- and final-state parts nearly cancel can be off by a larger one. A member with unlike atoms of an element gives the sort that its note names. Unless the quantity names an element, that atom can be of another element from one member to the next, as the one that binds comes first. Outside metals each face has its own zero, its vacuum level, so a change of binding energy between faces includes that of their potentials, and spectra wouldn't show it as it stands. Members can differ in their site and coverage, and their own records have the known errors."], "members": [{"member": "AlN(0001), with NH₂ on three in four of the top Al atoms and NH₃ on the rest", "note": "1s of B in BF3, bonded to 3 F, and to N of the surface; its own record has a doubt; its sort is unchecked against measurements", "r²SCAN": 197.61, "HSE06": 197.49, "PBEsol": 197.56}, {"member": "β-Si₃N₄(0001) with 6.0 NH₂ and 6.0 NH per nm²", "note": "1s of B in BF3, bonded to 3 F, and to N of the surface; its sort is unchecked against measurements", "r²SCAN": 197.65, "HSE06": 197.52, "PBEsol": 197.55}], "agreement": {"margin": 0.1, "all methods": {"on_each_member's_sign": {"agree": 2, "disagree": 0}, "on_each_pair's_order": {"agree": 0, "disagree": 0, "too_close_to_tell": 1}}, "HSE06 against r²SCAN": {"on_each_member's_sign": {"agree": 2, "disagree": 0}, "on_each_pair's_order": {"agree": 0, "disagree": 0, "too_close_to_tell": 1}, "mean_difference": -0.125, "mean_absolute_difference_as_percent_of_the_mean_size": 0.1, "mean_absolute_difference_in_changes_between_members_as_percent_of_their_mean_size": null}, "PBEsol against r²SCAN": {"on_each_member's_sign": {"agree": 2, "disagree": 0}, "on_each_pair's_order": {"agree": 0, "disagree": 0, "too_close_to_tell": 1}, "mean_difference": -0.075, "mean_absolute_difference_as_percent_of_the_mean_size": 0.0, "mean_absolute_difference_in_changes_between_members_as_percent_of_their_mean_size": null}}}, {"quantity": "shift from free BF3's B bonded to 3 F, in eV", "methods_and_checks": ["Plane-wave PAW DFT in VASP 6.6.1, as the difference of total energies with and without a core hole, corrected on a surface for the hole's periodic images. Each functional takes the same structure, which r²SCAN+rVV10 in our DFT code relaxed, mostly from a learned potential's proposal. Each element's binding energies are tied to one measured line, so the functionals' agreement on their size shows little, and it's their changes between members that test them. The runs have a frozen core, and on our test molecules r²SCAN's 2p shifts of Al, Si, P and S were on average 6 to 7% larger than all-electron PySCF's, by up to 0.6 eV, and some metals' were off by as large a share or more. A small shift whose initial- and final-state parts nearly cancel can be off by a larger one. A member with unlike atoms of an element gives the sort that its note names. Unless the quantity names an element, that atom can be of another element from one member to the next, as the one that binds comes first. Outside metals each face has its own zero, its vacuum level, so a change of binding energy between faces includes that of their potentials, and spectra wouldn't show it as it stands. Members can differ in their site and coverage, and their own records have the known errors."], "members": [{"member": "AlN(0001), with NH₂ on three in four of the top Al atoms and NH₃ on the rest", "note": "1s of B in BF3, bonded to 3 F, and to N of the surface; counted from free BF3's B bonded to 3 F; its own record has a doubt; its sort is unchecked against measurements", "r²SCAN": -5.3, "HSE06": -5.37, "PBEsol": -5.18}, {"member": "β-Si₃N₄(0001) with 6.0 NH₂ and 6.0 NH per nm²", "note": "1s of B in BF3, bonded to 3 F, and to N of the surface; counted from free BF3's B bonded to 3 F; its sort is unchecked against measurements", "r²SCAN": -5.26, "HSE06": -5.34, "PBEsol": -5.19}, {"member": "TiN(111), with a full layer of NH in the places of the next N", "note": "1s of B in BF3, bonded to 3 F, and to N of the surface; counted from free BF3's B bonded to 3 F; its sort is unchecked against measurements", "r²SCAN": -7.19, "RPBE": -7.08, "PBEsol": -7.02}], "agreement": {"margin": 0.1, "all methods": {"on_each_member's_sign": {"agree": 3, "disagree": 0}, "on_each_pair's_order": {"agree": 2, "disagree": 0, "too_close_to_tell": 1}}, "PBEsol against r²SCAN": {"on_each_member's_sign": {"agree": 3, "disagree": 0}, "on_each_pair's_order": {"agree": 2, "disagree": 0, "too_close_to_tell": 1}, "mean_difference": 0.12, "mean_absolute_difference_as_percent_of_the_mean_size": 2.0, "mean_absolute_difference_in_changes_between_members_as_percent_of_their_mean_size": 5.2}, "HSE06 against r²SCAN": {"on_each_member's_sign": {"agree": 2, "disagree": 0}, "on_each_pair's_order": {"agree": 0, "disagree": 0, "too_close_to_tell": 1}, "mean_difference": -0.075, "mean_absolute_difference_as_percent_of_the_mean_size": 1.4, "mean_absolute_difference_in_changes_between_members_as_percent_of_their_mean_size": null}}}, {"quantity": "F 1s binding energy from the clean face's vacuum level, in eV", "methods_and_checks": ["Plane-wave PAW DFT in VASP 6.6.1, as the difference of total energies with and without a core hole, corrected on a surface for the hole's periodic images. Each functional takes the same structure, which r²SCAN+rVV10 in our DFT code relaxed, mostly from a learned potential's proposal. Each element's binding energies are tied to one measured line, so the functionals' agreement on their size shows little, and it's their changes between members that test them. The runs have a frozen core, and on our test molecules r²SCAN's 2p shifts of Al, Si, P and S were on average 6 to 7% larger than all-electron PySCF's, by up to 0.6 eV, and some metals' were off by as large a share or more. A small shift whose initial- and final-state parts nearly cancel can be off by a larger one. A member with unlike atoms of an element gives the sort that its note names. Unless the quantity names an element, that atom can be of another element from one member to the next, as the one that binds comes first. Outside metals each face has its own zero, its vacuum level, so a change of binding energy between faces includes that of their potentials, and spectra wouldn't show it as it stands. Members can differ in their site and coverage, and their own records have the known errors."], "members": [{"member": "AlN(0001), with NH₂ on three in four of the top Al atoms and NH₃ on the rest", "note": "1s of F in BF3, bonded to B; its own record has a doubt; its sort is unchecked against measurements", "r²SCAN": 689.82, "HSE06": 689.76, "PBEsol": 689.86}, {"member": "β-Si₃N₄(0001) with 6.0 NH₂ and 6.0 NH per nm²", "note": "1s of F in BF3, bonded to B; its sort is unchecked against measurements", "r²SCAN": 689.77, "HSE06": 689.69, "PBEsol": 689.74}], "agreement": {"margin": 0.1, "all methods": {"on_each_member's_sign": {"agree": 2, "disagree": 0}, "on_each_pair's_order": {"agree": 0, "disagree": 0, "too_close_to_tell": 1}}, "HSE06 against r²SCAN": {"on_each_member's_sign": {"agree": 2, "disagree": 0}, "on_each_pair's_order": {"agree": 0, "disagree": 0, "too_close_to_tell": 1}, "mean_difference": -0.07, "mean_absolute_difference_as_percent_of_the_mean_size": 0.0, "mean_absolute_difference_in_changes_between_members_as_percent_of_their_mean_size": null}, "PBEsol against r²SCAN": {"on_each_member's_sign": {"agree": 2, "disagree": 0}, "on_each_pair's_order": {"agree": 0, "disagree": 0, "too_close_to_tell": 1}, "mean_difference": 0.005, "mean_absolute_difference_as_percent_of_the_mean_size": 0.0, "mean_absolute_difference_in_changes_between_members_as_percent_of_their_mean_size": null}}}, {"quantity": "shift from free BF3's F bonded to B, in eV", "methods_and_checks": ["Plane-wave PAW DFT in VASP 6.6.1, as the difference of total energies with and without a core hole, corrected on a surface for the hole's periodic images. Each functional takes the same structure, which r²SCAN+rVV10 in our DFT code relaxed, mostly from a learned potential's proposal. Each element's binding energies are tied to one measured line, so the functionals' agreement on their size shows little, and it's their changes between members that test them. The runs have a frozen core, and on our test molecules r²SCAN's 2p shifts of Al, Si, P and S were on average 6 to 7% larger than all-electron PySCF's, by up to 0.6 eV, and some metals' were off by as large a share or more. A small shift whose initial- and final-state parts nearly cancel can be off by a larger one. A member with unlike atoms of an element gives the sort that its note names. Unless the quantity names an element, that atom can be of another element from one member to the next, as the one that binds comes first. Outside metals each face has its own zero, its vacuum level, so a change of binding energy between faces includes that of their potentials, and spectra wouldn't show it as it stands. Members can differ in their site and coverage, and their own records have the known errors."], "members": [{"member": "AlN(0001), with NH₂ on three in four of the top Al atoms and NH₃ on the rest", "note": "1s of F in BF3, bonded to B; counted from free BF3's F bonded to B; its own record has a doubt; its sort is unchecked against measurements", "r²SCAN": -4.98, "HSE06": -5.05, "PBEsol": -4.92}, {"member": "β-Si₃N₄(0001) with 6.0 NH₂ and 6.0 NH per nm²", "note": "1s of F in BF3, bonded to B; counted from free BF3's F bonded to B; its sort is unchecked against measurements", "r²SCAN": -5.04, "HSE06": -5.12, "PBEsol": -5.05}, {"member": "TiN(111), with a full layer of NH in the places of the next N", "note": "1s of F in BF3, bonded to B; counted from free BF3's F bonded to B; its sort is unchecked against measurements", "r²SCAN": -6.61, "RPBE": -6.63, "PBEsol": -6.53}], "agreement": {"margin": 0.1, "all methods": {"on_each_member's_sign": {"agree": 3, "disagree": 0}, "on_each_pair's_order": {"agree": 2, "disagree": 0, "too_close_to_tell": 1}}, "PBEsol against r²SCAN": {"on_each_member's_sign": {"agree": 3, "disagree": 0}, "on_each_pair's_order": {"agree": 2, "disagree": 0, "too_close_to_tell": 1}, "mean_difference": 0.0433, "mean_absolute_difference_as_percent_of_the_mean_size": 0.9, "mean_absolute_difference_in_changes_between_members_as_percent_of_their_mean_size": 5.5}, "HSE06 against r²SCAN": {"on_each_member's_sign": {"agree": 2, "disagree": 0}, "on_each_pair's_order": {"agree": 0, "disagree": 0, "too_close_to_tell": 1}, "mean_difference": -0.075, "mean_absolute_difference_as_percent_of_the_mean_size": 1.5, "mean_absolute_difference_in_changes_between_members_as_percent_of_their_mean_size": null}}}, {"quantity": "shift from the substrate's own line, of a surface atom that the species has changed, in eV", "methods_and_checks": ["Plane-wave PAW DFT in VASP 6.6.1, as the difference of total energies with and without a core hole, corrected on a surface for the hole's periodic images. Each functional takes the same structure, which r²SCAN+rVV10 in our DFT code relaxed, mostly from a learned potential's proposal. Each element's binding energies are tied to one measured line, so the functionals' agreement on their size shows little, and it's their changes between members that test them. The runs have a frozen core, and on our test molecules r²SCAN's 2p shifts of Al, Si, P and S were on average 6 to 7% larger than all-electron PySCF's, by up to 0.6 eV, and some metals' were off by as large a share or more. A small shift whose initial- and final-state parts nearly cancel can be off by a larger one. A member with unlike atoms of an element gives the sort that its note names. Unless the quantity names an element, that atom can be of another element from one member to the next, as the one that binds comes first. Outside metals each face has its own zero, its vacuum level, so a change of binding energy between faces includes that of their potentials, and spectra wouldn't show it as it stands. Members can differ in their site and coverage, and their own records have the known errors."], "members": [{"member": "AlN(0001), with NH₂ on three in four of the top Al atoms and NH₃ on the rest", "note": "1s of surface N bonded to 2 H and Al, and to B of the species; its own record has a doubt; its sort is unchecked against measurements. Its polar slab has a field that, by a PBEsol test of one ending, lowers the top's lines against the substrate's own by roughly 0.55 eV, which can be most of a shift.", "r²SCAN": 1.82, "HSE06": 1.83, "PBEsol": 1.67}, {"member": "β-Si₃N₄(0001) with 6.0 NH₂ and 6.0 NH per nm²", "note": "1s of surface N bonded to 2 H and Si, and to B of the species; its sort is unchecked against measurements", "r²SCAN": 3.16, "HSE06": 3.21, "PBEsol": 2.96}, {"member": "TiN(111), with a full layer of NH in the places of the next N", "note": "1s of surface N bonded to H and 3 Ti, and to B of the species; its sort is unchecked against measurements", "r²SCAN": -0.03, "RPBE": -0.1, "PBEsol": -0.15}], "agreement": {"margin": 0.1, "all methods": {"on_each_member's_sign": {"agree": 2, "disagree": 0, "too_close_to_tell": 1}, "on_each_pair's_order": {"agree": 3, "disagree": 0}}, "PBEsol against r²SCAN": {"on_each_member's_sign": {"agree": 2, "disagree": 0, "too_close_to_tell": 1}, "on_each_pair's_order": {"agree": 3, "disagree": 0}, "mean_difference": -0.157, "mean_absolute_difference_as_percent_of_the_mean_size": 9.4, "mean_absolute_difference_in_changes_between_members_as_percent_of_their_mean_size": 2.5}, "HSE06 against r²SCAN": {"on_each_member's_sign": {"agree": 2, "disagree": 0}, "on_each_pair's_order": {"agree": 1, "disagree": 0}, "mean_difference": 0.03, "mean_absolute_difference_as_percent_of_the_mean_size": 1.2, "mean_absolute_difference_in_changes_between_members_as_percent_of_their_mean_size": 3.0}}}]}